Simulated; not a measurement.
{"formula": "Sc2NiPt3Si4", "space_group": "P-4m2", "property": "orbital make-up of the electronic states", "method": {"name": "r²SCAN, with Löwdin's projections of the states", "program": "our DFT code", "known_error": "In our tests on 61 crystals, our DFT code and VASP agreed within 0.05 eV on a centre and 1 point on a share nine times in ten, but another choice of orbitals often changes a share by 10 to 60% of itself, and typically moves a centre by 0.1 eV, or by 0.3 for an early metal's d and 0.7 for a metal's p."}, "notes": ["Our DFT code projects the states on free atoms' orbitals, made orthogonal by Löwdin's method, and our own script averages over energy, so counts and shares are approximate.", "A shell's centre is the mean energy of the middle 80% of its filled states, over all its element's atoms, and its marks are the means around their 10% and 90% points. Its count includes its share of the bonds, so a formally empty shell has one too.", "Energies are from the Fermi level, and states are counted down to −12 eV, or −17 for Sc 3d and Si 3p. A shell may have gaps between its marks, so its centre is a mean and needn't be a level. Weight in a distant band can pull a mark far out, and the centre too.", "Densities of states are of both spins, and are converged to about 5%, except beside narrow peaks and in dips. Those at the Fermi level are averaged over about 0.1 eV, so beside a steep edge they take in its tail.", "The rest of the states lies in shells that aren't named, such as most elements' outer s, or in no orbital, as between the atoms. Most metals' empty p shells aren't projected on, so their neighbours' counts and shares take in part of that weight.", "The d shell of Sc is wide enough to take in part of the neighbours' states, so its weight in the filled states and at the Fermi level can be too high.", "These states are calculated without spin–orbit coupling, which would split Pt 5d.", "The remaining notes are on the crystal's structure and ground state.", "r²SCAN can give a metal moments that are too large, or that the real one lacks, and can choose the wrong order."], "caution": "The crystal's structure or ground state is in some doubt; see the notes after the results.", "structure": {"cell": {"a": 3.855, "c": 10.507}, "sites": [["Sc", "2g", 0, 0.5, 0.2288], ["Ni", "1a", 0, 0, 0], ["Pt", "1b", 0.5, 0.5, 0], ["Pt", "2g", 0, 0.5, 0.6398], ["Si", "1c", 0.5, 0.5, 0.5], ["Si", "1d", 0, 0, 0.5], ["Si", "2g", 0, 0.5, 0.8641]], "relaxed_in": "r²SCAN", "starting_structure": "a calculated one from the Alexandria database"}, "values": {"filled_shells": {"Sc 3d": {"electrons_per_atom": 1.8, "centre_eV": -2.22, "lower_mark_eV": -6.8, "upper_mark_eV": -0.3}, "Ni 3d": {"electrons_per_atom": 8.8, "centre_eV": -2.52, "lower_mark_eV": -4.3, "upper_mark_eV": -1.3}, "Pt 5d": {"electrons_per_atom": 8.9, "centre_eV": -4.84, "lower_mark_eV": -6.9, "upper_mark_eV": -2.4}, "Si 3p": {"electrons_per_atom": 3.0, "centre_eV": -4.38, "lower_mark_eV": -8.1, "upper_mark_eV": -0.8}}, "states_at_the_fermi_level_per_eV_per_atom": 0.46, "mean_states_per_eV_per_atom_in_ranges_from_the_fermi_level": {"−1.5 to 0 eV": 0.49, "−0.3 to 0 eV": 0.42, "0 to 0.3 eV": 0.55, "0 to 1.5 eV": 0.39}, "shares_at_the_fermi_level_percent": {"Sc 3d": 39, "Si 3p": 26, "Pt 5d": 13, "Ni 3d": 10, "the rest": 13}, "states_at_the_fermi_level_per_eV_per_atom_of_its_element": {"Sc 3d": 0.89, "Ni 3d": 0.44, "Pt 5d": 0.2, "Si 3p": 0.29}}, "ground_state": {"method": "r²SCAN", "program": "our DFT code", "energy_above_hull_meV_per_atom": 31, "magnetic_order": "antiferromagnetic", "kind_of_order_is_decided_in_this_method": false}, "notes_on_the_results": {"notes": ["Within 1.5 eV of the Fermi level the density of states, per eV and atom and averaged over about 0.1 eV, is highest (0.56) at +0.10 eV. Within 1.5 eV of the Fermi level it is lowest (0.20) at +0.70 eV.", "The remaining notes are on the crystal's structure and ground state.", "The magnetic order is undecided, since the lowest states are too close to rank with confidence."]}, "run_times": {"this_property": ["Our DFT code, r²SCAN single point with density of states (20 atoms, 196 k-points, 1,008-point k-mesh for the density of states, spin-polarised): 90 s on 16 vCPUs (AMD EPYC)."]}}